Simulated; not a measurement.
{"formula": "SrIn2N2", "space_group": "P6_3/mmc", "property": "spin–orbit splittings at the band edges", "method": {"name": "r²SCAN with spin–orbit coupling", "program": "dft", "known_error": "In our tests on 11 semiconductors with no atom heavier than tellurium, r²SCAN's split-off energies were typically 5% under the measured ones (in Carrier and Wei, arXiv:cond-mat/0403409), while its gaps are usually too narrow, and its spin splittings have had only one test against measurement (Sakano et al., arXiv:1205.3005)."}, "notes": ["The bands, and so the gap, were made self-consistent with spin–orbit coupling, with no atom moved.", "The crystal has an inversion, which with time reversal keeps every level twofold, so no band's spins are split."], "values": {"r²SCAN_gap_without_the_coupling_eV": 0.62, "r²SCAN_gap_with_the_coupling_eV": 0.62, "valence_top_at": "Γ", "conduction_bottom_at": "Γ", "valence_spin_splitting_meV": 0, "valence_spin_splitting_coefficient_α_eV_Å": 0, "conduction_spin_splitting_meV": 0, "conduction_spin_splitting_coefficient_α_eV_Å": 0}, "structure": {"cell": {"a": 3.51, "c": 16.485}, "sites": [["Sr", "2a", 0, 0, 0], ["In", "4f", "1/3", "2/3", 0.1652], ["N", "4f", "1/3", "2/3", 0.6019]], "relaxed_in": "r²SCAN", "starting_structure": "a guess, made by putting other elements into another crystal's structure, and relaxing or resizing it with learned potentials"}, "ground_state": {"method": "r²SCAN", "program": "dft", "energy_above_hull_meV_per_atom": 0, "magnetic_order": "none"}, "notes_on_the_results": {"notes": ["Without the coupling, neither edge is a threefold level that lies clear of the other bands, so no split-off energy is given.", "The remaining notes are on the crystal's structure and ground state.", "At its size, the gap in r²SCAN is typically 20 to 40% too narrow, by our tests, and can be under half the real one."]}, "run_times": {"this_property": ["r²SCAN+SOC single point with band energies (10 atoms, 128 k-points, with a search for the band edges over many further k-points): 11 s on 16 vCPUs (AMD EPYC)."]}}